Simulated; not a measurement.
{"formula": "Ag2ZnSeBr2", "space_group": "Cmc2_1", "property": "band gap", "method": {"name": "HSE06, without phonons or spin–orbit coupling, but for the values that name the coupling", "program": "dft", "known_error": "In our tests on 80 compounds of Cu or Ag, HSE06 missed the measured gap by 0.35 eV on average, and was usually too narrow."}, "values": {"band_gap_eV": 2.27, "gap_type": "direct", "valence_top_at": "Γ", "conduction_bottom_at": "Γ", "least_direct_gap_eV": 2.27, "band_gap_with_spin_orbit_eV": 2.26}, "structure": {"cell": {"a": 12.058, "b": 7.569, "c": 6.967}, "sites": [["Ag", "8b", 0.1272, 0.1728, 0], ["Zn", "4a", 0, 0.3469, 0.5268], ["Se", "4a", 0, 0.3775, 0.1869], ["Br", "8b", 0.1636, 0.1651, 0.6187]], "relaxed_in": "r²SCAN+rVV10", "starting_structure": "a calculated one from the Alexandria database"}, "ground_state": {"method": "r²SCAN+rVV10", "program": "dft", "energy_above_hull_meV_per_atom": 65, "band_gap_eV": 1.51, "magnetic_order": "none"}, "notes_on_the_results": {"notes": ["The gap with spin–orbit coupling is HSE06's, less the 0.01 eV that the coupling takes from the gap in r²SCAN on this structure."]}, "run_times": {"this_property": ["HSE06 single point with band energies (12 atoms, 36 k-points, bands at 5 k-points): 50 s on 16 vCPUs (Intel Xeon).", "r²SCAN single point, 2 runs (12 atoms): 17 s (36 k-points) and 33 s (120 k-points) on 4 vCPUs (Intel Xeon).", "r²SCAN single point with band energies (12 atoms, 36 k-points, bands at 55 k-points): 12 s on 16 vCPUs (Intel Xeon).", "r²SCAN single point with band energies (12 atoms, 36 k-points, bands at 15 k-points): 24 s on 4 vCPUs (Intel Xeon).", "r²SCAN+SOC single point with band energies (12 atoms, 36 k-points, with a search for the band edges over many further k-points): 63 s on 16 vCPUs (Intel Xeon).", "Together these used 38 vCPU-minutes.", "Of these, the runs added for a study of the band edges with spin–orbit coupling (methods run: r²SCAN, r²SCAN+SOC) used 25 vCPU-minutes.", "A calculation may also rest on runs that weren't added for it."]}}